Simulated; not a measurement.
{"formula": "CsTaB2O6", "space_group": "Pmn2_1", "property": "lattice thermal conductivity", "of": {"temperature_K": 600}, "method": {"name": "the phonons' Boltzmann equation by relaxation times, with three-phonon and isotope scattering, and wave-like tunnelling between branches, on forces from r²SCAN", "program": "The DFT code and phono3py 4.13, with our own scripts for the force constants", "known_error": "In our tests near 300 K, some in PBEsol, crystals that were too anharmonic for this method or had imaginary modes came out at 0.3 to 4 times the measured value."}, "notes": ["Wavevectors q are in the reciprocal axes of the conventional cell.", "The values leave out spin–orbit coupling.", "The remaining notes are on the crystal's structure and ground state.", "In a wide-gap oxide of Ti, V, Nb, Ta, Mo or W, the gap in r²SCAN is typically 0 to 15% below the measured edge of absorption, by our tests."], "caution": "Some of these results are doubtful; see the notes after them.", "values": {"conductivity_W_per_m_K": null}, "structure": {"cell": {"a": 7.606, "b": 3.91, "c": 9.834}, "sites": [["Cs", "2a", 0, -0.0164, 0], ["Ta", "2a", 0, 0.5592, 0.3852], ["B", "4b", 0.1626, 0.4938, 0.6741], ["O", "2a", 0, 0.0382, 0.3827], ["O", "2a", 0, 0.4806, 0.7402], ["O", "4b", 0.1756, 0.5334, 0.5378], ["O", "4b", 0.1914, 0.5368, 0.2517]], "relaxed_in": "r²SCAN", "starting_structure": "a measured one from the Crystallography Open Database"}, "ground_state": {"method": "r²SCAN", "program": "dft", "energy_above_hull_meV_per_atom": 0, "magnetic_order": "none"}, "notes_on_the_results": {"notes": ["The conductivity isn't settled, since the fitted force constants give an imaginary phonon, of 4i cm⁻¹, which may be the fit's error or a real instability.", "With the imaginary modes simply left out, phono3py gives 1.4 W/(m K) at 600 K, as a mean over directions, with principal values from 0.93 to 1.9. That is by relaxation times and tunnelling, and without four-phonon scattering. It may be far off, and counts as no value. In our test in DFT, five real crystals with modes of up to 110i cm⁻¹ came out at 0.3 to 1.9 times their measured conductivities.", "Its harmonic spectrum, by frozen waves, leaves it unsettled whether any mode is imaginary. The lowest came out at 12i cm⁻¹ at q = (0, 1/2, 0)."]}, "run_times": {"this_property": ["Drawing of randomly displaced supercells: 2 s on 4 vCPUs (Intel Xeon).", "r²SCAN single point, 45 runs: from 12 s (100 atoms, 2 k-points) to 2.0 min (100 atoms, 6 k-points) on 4 vCPUs, summing to 29 min.", "r²SCAN single point, 28 runs: from 7 s (80 atoms, 4 k-points) to 53 s (100 atoms, 2×2×2 k-mesh) on 16 vCPUs, summing to 5.6 min.", "r²SCAN single point (100 atoms, 8 k-points): 3 s on one H100 GPU.", "r²SCAN DFPT permittivity and Born charges with their ground state (20 atoms, 36 k-points, further k-points of its own for the field's response): 72 s on 4 vCPUs (Intel Xeon 6975P-C).", "phono3py and FourPhonon, phonon Boltzmann transport with three-phonon scattering and randomly sampled four-phonon processes, after a fit of force constants to given forces, unfinished (20 atoms, 385 three-phonon q-points): 3.0 min on 16 vCPUs (AMD EPYC).", "phono3py, phonon Boltzmann transport by relaxation times with three-phonon scattering, after a fit of force constants to given forces (20 atoms, 385 q-points): 3.8 min on 16 vCPUs (AMD EPYC).", "Together these used 5.3 vCPU-hours and 3 s of an H100."]}}